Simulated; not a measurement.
{"material": "amorphous Ta₅₇Bi₄₃ oxide", "nominal_atomic_percent": {"Bi": 14.01, "O": 67.43, "Ta": 18.57}, "how_its_cells_were_made": "The learned potential PET-MAD-S 1.6 cooled 6 melts of about 98 atoms (starting temperature 4200 to 4500 K) at 92 to 99 K/ps, with its pressure corrected to DFT's, to 45% of their starting temperature, and then to 300 K in a few ps. VASP, in r²SCAN+rVV10 without spin, then relaxed each glass's atoms and volume at 0 K. Springs kept the hot anions from pairing. So fast a quench leaves more disorder than a real glass has, and the composition may really crystallise or unmix.", "cell": "Number 5 of 6. One cell's values scatter about the glass's.", "atoms_in_the_cell": {"Bi": 14, "O": 66, "Ta": 18}, "structure": {"method": "A learned potential's quench, last relaxed in r²SCAN+rVV10 by our DFT code.", "cubic_cell_side_angstrom": 11.454, "positions_angstrom": {"Bi": [[8.29, 2.87, 2.17], [3.9, 6.43, 7.57], [7.14, 10.21, 7.73], [5.39, 8.32, 5.05], [1.52, 3.83, 7.2], [5.01, 3.5, 3.24], [0.22, 0.27, 11.29], [9.0, 6.95, 8.83], [4.67, 4.84, 11.41], [9.05, 2.23, 7.54], [1.88, 1.42, 3.95], [7.96, 6.32, 1.64], [0.29, 7.92, 2.14], [1.21, 3.86, 1.57]], "O": [[1.18, 9.1, 3.63], [11.11, 5.17, 9.2], [7.73, 5.25, 9.33], [5.66, 10.9, 3.06], [10.89, 3.84, 2.87], [10.74, 6.95, 5.27], [1.47, 1.66, 1.8], [2.29, 0.89, 10.98], [7.29, 11.1, 10.06], [3.74, 1.24, 2.87], [2.53, 5.01, 10.92], [6.05, 5.6, 7.12], [3.81, 5.59, 3.24], [5.47, 8.21, 2.96], [9.53, 2.97, 9.52], [3.61, 10.52, 1.26], [1.98, 5.87, 8.34], [3.82, 3.09, 0.93], [7.62, 8.62, 9.31], [6.72, 2.04, 3.44], [6.55, 4.11, 1.79], [3.26, 4.91, 6.1], [10.86, 1.09, 4.47], [7.97, 1.72, 0.4], [6.67, 9.96, 5.38], [8.98, 8.82, 7.11], [7.52, 3.7, 6.95], [8.43, 0.05, 3.53], [1.08, 9.94, 0.64], [8.87, 4.67, 0.58], [8.76, 6.29, 6.87], [5.28, 9.0, 7.69], [2.19, 3.55, 3.71], [7.2, 2.09, 8.75], [4.8, 5.25, 9.23], [2.47, 7.24, 5.24], [11.41, 5.75, 0.12], [8.03, 0.71, 5.89], [5.28, 1.17, 5.47], [10.1, 11.41, 7.04], [0.8, 10.45, 5.96], [8.64, 7.67, 0.13], [7.03, 9.79, 1.02], [4.81, 3.0, 7.79], [2.23, 7.62, 1.39], [9.64, 6.41, 2.93], [3.43, 9.83, 9.95], [0.56, 4.62, 5.47], [9.78, 9.47, 4.54], [2.66, 0.19, 7.57], [9.02, 4.46, 4.87], [2.69, 2.26, 6.07], [11.29, 3.01, 0.05], [1.69, 7.87, 10.26], [5.92, 3.32, 10.39], [6.23, 4.81, 4.45], [0.44, 10.93, 9.26], [3.68, 9.83, 4.97], [5.18, 0.91, 0.06], [5.07, 0.11, 8.06], [0.9, 6.06, 3.27], [9.79, 10.19, 11.1], [7.54, 7.16, 4.85], [4.56, 8.35, 0.39], [2.51, 8.92, 7.32], [0.3, 1.93, 7.61]], "Ta": [[3.44, 1.17, 0.97], [6.36, 4.13, 8.58], [5.3, 9.56, 1.71], [1.25, 6.07, 10.14], [10.63, 5.17, 4.15], [6.72, 1.42, 10.57], [2.67, 8.98, 0.16], [9.2, 7.93, 5.5], [0.54, 0.11, 7.56], [10.2, 4.23, 10.69], [4.21, 1.49, 6.94], [7.41, 5.25, 5.75], [2.03, 9.1, 5.29], [8.17, 9.46, 10.99], [6.71, 0.33, 4.33], [9.68, 11.34, 5.06], [3.73, 10.05, 8.19], [2.43, 5.44, 4.39]]}}, "density": {"method": "The volume that VASP's r²SCAN+rVV10 gave after the learned potential's quench.", "known_error": "It was 4% from the measured density (root mean square) in 45 oxide glasses and dense films.", "g_per_cm3": 8.0}, "thermal_conductivity": {"method": "Calculated by the harmonic theory of Allen and Feldman, in r²SCAN+rVV10 without spin, by our plane-wave PAW DFT code. That relaxed the cell's atoms again at its volume, to 0.003 eV/Å, and found its force constants by perturbation theory, at 500 eV and Γ. They were interpolated to 4×4×4 wavevectors, with the long-ranged forces of the Born charges. A mode's diffusivity sums its couplings to the others by the heat flux, and we gave that sum's delta function a Gaussian's standard deviation of 0.96 meV, which is four spacings of the lower half of the modes. The modes have Bose–Einstein statistics, and the structure is frozen at every temperature. Anharmonicity, the long free paths of sound waves, any electrons' heat and a film's interfaces are left out.", "known_error": "It usually reads low, and it failed its check on films. For about 55 bulk oxide glasses at room temperature, it gave a median 0.8 of the measured value, and 0.65 to 1.1 for eight in ten. About a quarter of those were measured as diffusivities, which we multiplied by our own heat capacities. For 19 oxide and nitride films the median was 0.8 too, but that range was 0.5 to 1.6, and it predicted the changes between one laboratory's films no better than assuming none. In–Zn and In–Ga–Zn oxides read 0.45 to 0.75, and no oxide of Hf or Zr could be checked. Other temperatures are nearly unchecked, and the cold values can be much lower still, as Si₃N₄'s was at 100 K.", "cautions": ["Some of these results are doubtful; see the notes after them."], "at_300_k_w_per_m_k": 0.584, "along_x_y_and_z_at_300_k_w_per_m_k": [0.617, 0.566, 0.57], "by_temperature_w_per_m_k": {"100 K": 0.319, "150 K": 0.417, "200 K": 0.49, "250 K": 0.545, "300 K": 0.584, "400 K": 0.636, "500 K": 0.665, "600 K": 0.683}, "notes_on_the_results": {"cautions": ["In this cell, some interpolated modes away from Γ are imaginary, and are left out."]}}, "dielectric_response": {"method": "Perturbation theory in r²SCAN+rVV10 by our DFT code, on a shifted 2×2×2 mesh, with the ions' part from the harmonic modes at Γ. One soft mode can dominate that part in a cell.", "known_error": "These weren't themselves checked against measurements. In 356 oxide cells both constants were a median 2% above those of a method in VASP, whose static constant erred by about 25% against measured oxides. That one was 1.6 to 1.8 times too high for five of nine films with much La or Zr, and only 0.4 to 0.6 of the four highest measured constants, those of Nb₂O₅, SrTa₂O₆, LaLuO₃ and a bismuth borate.", "electronic_dielectric_constant": 4.57, "static_dielectric_constant": 27.1, "mean_born_charges_e": {"Bi": 4.36, "O": -2.53, "Ta": 5.88}}, "run_times": ["r²SCAN+rVV10 relaxation, perturbation theory with a field and Allen–Feldman sums in our DFT code (98 atoms): 764 s on 16 vCPUs (AMD EPYC)."]}